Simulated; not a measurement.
{"formula": "Nb4V2Mo3", "space_group": "P-3m1", "property": "optical response and colour of a metal", "method": {"name": "r²SCAN", "program": "dft", "known_error": "In our tests on 21 metals, its reflectance near 633 nm missed the measured one by 4 percentage points in the median, but by 19 to 28 in copper, TiN and AuAl₂, and in an earlier test by 38 in VN."}, "notes": ["The spectrum is that of independent particles, without local fields or spin–orbit coupling. The free electrons' damping isn't calculated, but taken as 0.1 eV. The transitions between bands are smeared by 0.1 eV, and their lifetimes, which would smooth peaks and dips, are left out.", "A reflectance is a flat surface's at normal incidence, and the colour is that of its mirror reflection in daylight. They and ε are means over polarisations. The film is free-standing and has that mean ε, and the sunlight is AM1.5G. The sphere is far smaller than the wavelength, and a value for a range is a mean over photon energy.", "These are the figures of the magnetic order that is given, and can change much with that order. The plasma energy and colour can be far off if the moments are false.", "The lowest plasmon is taken as the first energy at which ε₁ rises through zero with an ε₂ under 2, or under 5 if that zero is sharp. The strongest peak of energy loss can lie far higher. Over 8 eV ε₁ often grazes zero, so the plasmon can be many eV wide, and another zero could have counted. Its energy hasn't been tested against measurement.", "The remaining notes are on the crystal's structure and ground state.", "r²SCAN can give a metal moments that are too large, or that the real one lacks, and can choose the wrong order."], "caution": "The crystal's structure or ground state is in some doubt; see the notes after the results.", "values": {"unscreened_plasma_energy_of_free_electrons_eV": 5.66, "least_unscreened_plasma_energy_over_polarisations_eV": 5.42, "polarisation_of_plasmon_and_onset": "none, as they are those of the mean ε", "lowest_plasmon_eV": 10.94, "interband_onset_eV": null, "reflectance_percent": {"450 nm": 58, "550 nm": 58, "633 nm": 60, "650 nm": 60}, "permittivity_at_633_nm": {"ε1": -2.0, "ε2": 27}, "interband_ε2": {"0.5 eV": 123, "0.75 eV": 61, "1 eV": 36, "1.25 eV": 29, "1.5 eV": 26, "2 eV": 26, "3 eV": 21, "5 eV": 18}, "plasmonic_quality_−ε1/ε2_at_633_nm": 0.07, "colour_CIELAB": {"L*": 81, "a*": 0, "b*": 1, "C*": 1}, "sunlight_absorbed_by_an_opaque_piece_percent": 33, "daylight_through_a_10_nm_film_percent": 16, "width_of_hyperbolic_range_eV": 0.0, "absorption_of_a_small_sphere_in_water_um2_per_um3": {"400 to 700 nm": 11, "700 to 1350 nm": 4.2}, "mean_interband_ε2_from_800_to_2500_nm": 47}, "structure": {"cell": {"a": 4.51, "c": 8.278}, "sites": [["Nb", "2c", 0, 0, 0.3294], ["Nb", "2d", "1/3", "2/3", 0.1099], ["V", "2d", "1/3", "2/3", 0.7699], ["Mo", "1a", 0, 0, 0], ["Mo", "2d", "1/3", "2/3", 0.448]], "relaxed_in": "r²SCAN", "starting_structure": "a calculated one from the Alexandria database"}, "ground_state": {"method": "r²SCAN", "program": "dft", "energy_above_hull_meV_per_atom": 56, "magnetic_order": "ferromagnetic", "kind_of_order_is_decided_in_this_method": false}, "notes_on_the_results": {"notes": ["The free electrons' plasma energy is 5.66 eV (5.8 across c and 5.4 along c). With the transitions between bands, the lowest plasmon lies at 10.94 eV, where the mean ε₁ rises through zero and ε₂, with the free electrons' part, is 0.87.", "The mean ε₂ of the transitions between bands is already over 1 at 0.3 eV, the lowest energy that is looked at, so no onset is given. A clear window, in which it stays under 1 just above the plasmon, is looked for only where the plasmon lies under 5 eV.", "The absorption of a small sphere of it in water has no strong, clear peak between 0.5 and 5 eV, but rises to 27 μm² per μm³ by 5 eV. The sphere's plasmon needs ε₁ near −3.5 and a small ε₂.", "The remaining notes are on the crystal's structure and ground state.", "The magnetic order is undecided, since the lowest states are too close to rank with confidence."]}, "run_times": {"this_property": ["r²SCAN single point with independent-particle optics (9 atoms, 726 k-points, 153 bands, k·p interpolation between the k-points, spin-polarised): 65 s on 16 vCPUs (AMD EPYC)."]}}